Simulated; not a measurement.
{"material": "amorphous Hf₆₀Mg₂₃Ti₁₂Si₅ oxide", "nominal_atomic_percent": {"Hf": 21.66, "Mg": 8.3, "O": 63.9, "Si": 1.81, "Ti": 4.33}, "how_its_cells_were_made": "The learned potential PET-MAD-S 1.6 cooled 6 melts of about 99 atoms (starting temperature 3700 to 4300 K) at 82 to 94 K/ps, with its pressure corrected to DFT's, to 45% of their starting temperature, and then to 300 K in a few ps. VASP, in r²SCAN+rVV10 without spin, then relaxed each glass's atoms and volume at 0 K. Springs kept the hot anions from pairing. So fast a quench leaves more disorder than a real glass has, and the composition may really crystallise or unmix.", "cell": "Number 5 of 6. One cell's values scatter about the glass's.", "atoms_in_the_cell": {"Hf": 21, "Mg": 8, "O": 62, "Si": 2, "Ti": 4}, "structure": {"method": "A learned potential's quench, last relaxed in r²SCAN+rVV10 by our DFT code.", "cubic_cell_side_angstrom": 10.508, "positions_angstrom": {"Hf": [[6.44, 7.09, 9.21], [6.83, 8.11, 2.03], [0.8, 8.85, 5.33], [7.97, 2.16, 7.52], [9.16, 9.26, 7.79], [5.99, 3.69, 0.19], [5.51, 0.91, 2.69], [1.12, 1.4, 7.26], [8.24, 9.78, 4.67], [3.73, 10.24, 5.21], [3.64, 1.64, 10.07], [8.19, 10.22, 0.41], [2.93, 2.97, 5.03], [1.2, 10.05, 10.51], [5.48, 4.3, 7.73], [7.42, 5.1, 3.21], [5.61, 7.21, 5.16], [0.74, 7.13, 9.33], [10.18, 7.62, 2.26], [8.5, 6.38, 6.77], [6.06, 10.07, 7.78]], "Mg": [[3.64, 7.57, 7.29], [4.12, 9.09, 10.19], [8.24, 2.29, 3.57], [0.72, 3.22, 9.58], [0.84, 1.04, 3.59], [9.01, 5.14, 10.34], [2.81, 9.14, 2.46], [5.93, 2.66, 5.33]], "O": [[4.25, 4.89, 1.24], [0.94, 9.1, 1.74], [10.06, 0.8, 0.42], [5.22, 9.1, 6.09], [7.53, 8.19, 0.01], [0.82, 7.28, 3.99], [6.36, 10.04, 1.37], [7.4, 8.16, 7.61], [2.3, 2.36, 3.11], [6.06, 1.39, 6.96], [9.18, 8.19, 5.69], [6.57, 3.32, 3.53], [8.35, 6.8, 2.52], [10.16, 7.4, 7.68], [0.27, 10.12, 6.95], [0.89, 2.26, 5.31], [2.94, 1.23, 6.32], [8.08, 0.02, 6.52], [9.21, 4.36, 3.69], [5.13, 7.49, 0.76], [9.81, 3.45, 0.38], [9.96, 2.04, 2.71], [2.23, 3.0, 0.38], [7.87, 1.71, 1.21], [4.4, 3.73, 6.17], [4.51, 9.78, 3.3], [7.09, 3.82, 6.69], [5.46, 6.31, 7.06], [1.46, 5.07, 2.44], [8.05, 5.89, 8.66], [7.36, 4.8, 1.14], [7.78, 0.05, 8.94], [2.23, 6.36, 7.91], [6.82, 8.49, 4.04], [4.92, 2.16, 1.15], [3.66, 6.87, 5.03], [4.51, 1.61, 4.39], [4.81, 0.25, 9.2], [1.83, 3.36, 7.74], [7.3, 6.04, 5.1], [1.85, 0.99, 9.14], [10.3, 6.66, 0.55], [3.56, 4.5, 3.69], [9.87, 4.92, 6.49], [10.12, 10.15, 4.27], [2.21, 8.44, 9.73], [7.12, 0.75, 3.87], [8.82, 2.47, 5.51], [2.54, 8.92, 6.34], [5.57, 5.35, 9.54], [7.14, 3.08, 9.17], [8.74, 9.19, 2.13], [4.97, 8.34, 8.63], [4.52, 3.12, 9.15], [0.3, 5.11, 9.01], [3.15, 7.12, 2.41], [9.93, 2.15, 8.11], [10.08, 9.07, 9.64], [3.09, 10.41, 0.83], [5.66, 6.44, 2.98], [2.05, 10.0, 4.1], [1.6, 4.75, 5.35]], "Si": [[4.45, 6.39, 1.8], [9.47, 2.14, 1.19]], "Ti": [[10.09, 3.68, 5.11], [1.21, 4.98, 7.34], [2.38, 5.92, 3.97], [2.63, 3.81, 2.0]]}}, "density": {"method": "The volume that VASP's r²SCAN+rVV10 gave after the learned potential's quench.", "known_error": "It was 4% from the measured density (root mean square) in 45 oxide glasses and dense films.", "g_per_cm3": 7.42}, "thermal_conductivity": {"method": "Calculated by the harmonic theory of Allen and Feldman, in r²SCAN+rVV10 without spin, by our plane-wave PAW DFT code. That relaxed the cell's atoms again at its volume, to 0.003 eV/Å, and found its force constants by perturbation theory, at 500 eV and Γ. They were interpolated to 4×4×4 wavevectors, with the long-ranged forces of the Born charges. A mode's diffusivity sums its couplings to the others by the heat flux, and we gave that sum's delta function a Gaussian's standard deviation of 1.2 meV, which is four spacings of the lower half of the modes. The modes have Bose–Einstein statistics, and the structure is frozen at every temperature. Anharmonicity, the long free paths of sound waves, any electrons' heat and a film's interfaces are left out.", "known_error": "It usually reads low, and it failed its check on films. For about 55 bulk oxide glasses at room temperature, it gave a median 0.8 of the measured value, and 0.65 to 1.1 for eight in ten. About a quarter of those were measured as diffusivities, which we multiplied by our own heat capacities. For 19 oxide and nitride films the median was 0.8 too, but that range was 0.5 to 1.6, and it predicted the changes between one laboratory's films no better than assuming none. In–Zn and In–Ga–Zn oxides read 0.45 to 0.75, and no oxide of Hf or Zr could be checked. Other temperatures are nearly unchecked, and the cold values can be much lower still, as Si₃N₄'s was at 100 K.", "at_300_k_w_per_m_k": 0.838, "along_x_y_and_z_at_300_k_w_per_m_k": [0.822, 0.813, 0.879], "by_temperature_w_per_m_k": {"100 K": 0.384, "150 K": 0.551, "200 K": 0.678, "250 K": 0.771, "300 K": 0.838, "400 K": 0.922, "500 K": 0.97, "600 K": 0.998}}, "dielectric_response": {"method": "Perturbation theory in r²SCAN+rVV10 by our DFT code, on a shifted 2×2×2 mesh, with the ions' part from the harmonic modes at Γ. One soft mode can dominate that part in a cell.", "known_error": "These weren't themselves checked against measurements. In 356 oxide cells both constants were a median 2% above those of a method in VASP, whose static constant erred by about 25% against measured oxides. That one was 1.6 to 1.8 times too high for five of nine films with much La or Zr, and only 0.4 to 0.6 of the four highest measured constants, those of Nb₂O₅, SrTa₂O₆, LaLuO₃ and a bismuth borate.", "electronic_dielectric_constant": 4.07, "static_dielectric_constant": 16.7, "mean_born_charges_e": {"Hf": 4.95, "Mg": 2.2, "O": -2.35, "Si": 3.21, "Ti": 4.46}}, "run_times": ["r²SCAN+rVV10 relaxation, perturbation theory with a field and Allen–Feldman sums in our DFT code (97 atoms): 602 s on 16 vCPUs (AMD EPYC)."]}